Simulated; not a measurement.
{"formula": "SrWO4", "space_group": "I4_1/a", "property": "the gap in a hybrid that is tuned to an exact condition in this crystal", "method": {"name": "an optimally tuned hybrid, starting from the crystal as relaxed in r²SCAN", "program": "Our DFT code; Quantum ESPRESSO 7.5 and the patched development version 8.0dev_s227 for the tuning; Wannier90 4.0.3", "run_in": "an optimally tuned hybrid with spin–orbit coupling", "in_general": "It is a PBE-based variant of Wing et al.'s hybrid (arXiv:2012.03278). Exact exchange has a share 1/ε∞ at long range. At short range it is tuned until removing an electron from a valence Wannier function costs its level's depth. Elements beyond Ni bring spin–orbit coupling. On 16 simple solids' measured cells, ours missed measured gaps by 0.13 eV on average, 0.4 at worst, allowing for omitted zero-point motion. Quantum ESPRESSO gives the energies, Wannier90 the function, pydefect the images' term and our DFT code the bands. Our own scripts find the share and the function's level and spread, and take spin–orbit coupling and off-mesh edges from a simpler hybrid.", "caveats": ["With r²SCAN's permittivity in place of a hybrid's, this version's gaps lay 0.1 eV under the published method's on average in 16 solids, and 0.3 eV under at most."]}, "notes": ["The crystal as relaxed in r²SCAN was calculated, with no atom moved, in a hybrid based on PBE whose share of exact exchange changes smoothly with the distance between electrons, from one value to another, and is half-way at 1.3 Å. That distance, set by a range parameter of 0.2 per bohr, is held fixed. Quantum ESPRESSO and Wannier90 tuned the share, and our DFT code gave the bands.", "The share at short range was tuned on a Wannier function of the topmost isolated valence bands (12 per formula unit), the one whose mean level was highest in a first trial. Its centre is at O, and its spread is 1.09 Å².", "None of the solids behind this hybrid's stated error has an element beyond Ba, so its error here may be larger.", "This is the gap of a rigid lattice. Zero-point motion narrows MgO's by 0.5 eV and LiF's by 1.2 (Miglio et al., arXiv:2011.12765; Engel et al., arXiv:2205.04265)."], "structure": {"origin_choice": 2, "cell": {"a": 5.431, "c": 11.93}, "sites": [["Sr", "4a", 0, 0.25, 0.125], ["W", "4b", 0, 0.25, 0.625], ["O", "16f", 0.1411, 0.015, 0.7076]], "relaxed_in": "r²SCAN", "starting_structure": "a calculated one from the Materials Project"}, "values": {"band_gap_by_the_optimally_tuned_hybrid_in_eV": 7.07, "excess_of_the_least_direct_gap_over_the_band_gap_by_the_optimally_tuned_hybrid_in_eV": 0, "tuned_share_of_exact_exchange_at_short_range_in_%": 25.3, "spread_of_the_Wannier_function_that_it's_tuned_on_in_Å²": 1.09}, "notes_on_the_results": {"notes": ["At long range the share is 29.9%, the inverse of the electronic permittivity, which by perturbation theory in r²SCAN is 3.34, the mean of the principal values 3.33, 3.33 and 3.37.", "In exact theory, taking an electron out of the highest filled level costs just that level's depth. A solid's bands are too spread out to show whether a hybrid obeys this, so it is asked of the function. In a cell of 60 atoms, with 0.65 eV added for the hole's periodic images, taking the electron out cost 0.01 eV more than the depth at a share of 25%, and 0.27 eV less than the depth at a share of 32%. A straight line through those gives the tuned share, 25.3%. An error of a tenth in the images' term would move that by 1.6 points.", "Band gap in the tuned hybrid, with spin–orbit coupling: 7.07 eV, direct, at Γ. Without the coupling the band gap is 7.11 eV."]}, "run_times": {"this_calculation": ["Our DFT code, r²SCAN DFPT permittivity and Born charges with their ground state (12 atoms, 75 k-points, 75-point k-mesh for the density and further k-points of its own for the field's response): 22 s on 16 vCPUs (Intel Xeon).", "pydefect, image-charge correction: 1 s on 4 vCPUs (AMD EPYC).", "Our DFT code, PBE-based global hybrid single point with band energies (12 atoms, 32 k-points, bands at 3 k-points): 16 s on 16 vCPUs (AMD EPYC).", "Our DFT code, range-separated hybrid single point (12 atoms, 32 k-points): 9 s on 16 vCPUs (AMD EPYC).", "Our DFT code, r²SCAN+SOC single point with band energies (12 atoms, 32 k-points, with a search for the band edges over many further k-points): 12 s on 16 vCPUs (AMD EPYC).", "Our DFT code, PBE-based global hybrid+SOC single point (12 atoms, 32 k-points): 38 s on 16 vCPUs (AMD EPYC)."]}}